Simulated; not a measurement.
{"formula": "K3HoBr6", "space_group": "P2_1/c", "property": "effective masses", "method": {"name": "r²SCAN+rVV10 without spin–orbit coupling or phonons, as the bare bands' conductivity masses, averaged over each edge's carriers at 300 K", "program": "Our DFT code and BoltzTraP2 26.3.1"}, "notes": ["A carrier's mass is the harmonic mean over directions.", "The distance to the next band is the least at one k-point, among the states within 0.1 eV of the edge.", "A density-of-states mass gives the effective density of states at 300 K, and can lie under the conductivity mass where a band isn't parabolic.", "Real 4f levels, which are left out, can lie within the gap, and then take the place of a band edge.", "The remaining notes are on the crystal's structure and ground state.", "Ho is calculated as trivalent, with its 4f electrons held in the core, so their moment and levels are left out. Its PAW file is pslibrary's, regenerated with an added f projector that was set by agreement with VASP.", "The gap in r²SCAN+rVV10 is usually too narrow, but the 4f levels that are left out, above all Pr's and Tb's, can really lie inside a wide gap, and make the real one narrower still."], "caution": "Some of these results are doubtful; see the notes after them.", "values": {"electron_mass_mₑ": 7.6, "electron_masses_by_direction_mₑ": {"along b": 4.6, "at 14° from c": 8.8, "at 14° from the normal to the bc plane": 15}, "electron_density_of_states_mass_mₑ": 6.7, "effective_density_of_conduction_states_at_300_K_per_cm3": 4.3e+20, "conduction_bottom_at": "Γ", "distance_to_the_next_conduction_band_eV": 0.0, "hole_mass_mₑ": 15, "hole_masses_by_direction_mₑ": {"at 2° from the normal to the ab plane": 7.6, "along b": 24, "at 2° from a": 29}, "hole_density_of_states_mass_mₑ": 17, "effective_density_of_valence_states_at_300_K_per_cm3": 1.8e+21, "valence_top_at": "Γ", "distance_to_the_next_valence_band_eV": 0.0}, "structure": {"cell": {"a": 7.507, "b": 8.305, "c": 13.126, "beta": 123}, "sites": [["K", "2a", 0, 0, 0], ["K", "4e", 0.2081, 0.0933, 0.7471], ["Ho", "2d", 0.5, 0, 0.5], ["Br", "4e", 0.138, 0.1689, 0.4422], ["Br", "4e", 0.2726, 0.7124, 0.4278], ["Br", "4e", 0.4044, 0.0511, 0.2667]], "relaxed_in": "r²SCAN+rVV10", "starting_structure": "a calculated one from the Open Quantum Materials Database"}, "ground_state": {"method": "r²SCAN+rVV10", "program": "our DFT code", "energy_above_hull_meV_per_atom": 11, "magnetic_order_without_4f_moments": "none"}, "notes_on_the_results": {"on_the_method": {"known_error": "We have no test on bands as narrow as its electrons' and holes', whose masses depend strongly on the functional, and whose real carriers often hop as small polarons."}}, "run_times": {"this_property": ["Our DFT code, r²SCAN+rVV10 single point with band energies, 5 runs (20 atoms, 18 k-points): from 18 s (bands at 32 k-points) to 1.8 min (bands at 320 k-points) on 16 vCPUs (Intel Xeon), summing to 4.8 min.", "BoltzTraP2, band interpolation and Boltzmann transport (20 atoms, 20 bands, 430 irreducible k-points): 5 s on 4 vCPUs (AMD EPYC).", "Together these used 77 vCPU-minutes."]}}